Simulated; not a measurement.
{"formula": "Ce2NpZrN6", "space_group": "P2_1/c", "property": "Bader charges", "method": {"name": "r²SCAN, with Bader's analysis of the density", "program": "our DFT code", "known_error": "In our tests on over 100 crystals, our DFT code's and VASP's mean charges of an element differed by 0.01 e in the median, and by about 0.3 e at most, in perchlorates, where our DFT code's match a calculation with all the electrons."}, "notes": ["A Bader charge is not an oxidation state: in a salt it's usually smaller, and in an alloy it also counts how the atoms share the space.", "Our own script averages the atoms' charges, and gives any maximum of the density on a bond between two like atoms of a non-metal or metalloid to those atoms.", "The values leave out spin–orbit coupling.", "The remaining notes are on the crystal's structure and ground state.", "A partly filled 5f shell has several states in r²SCAN, and a calculation can end in one that is up to 0.1 eV per atom above the lowest, with another gap and another ranking of the magnetic orders.", "The ground state's moments on neptunium are the spins alone, without the orbital moments that spin–orbit coupling brings. The real moments on neptunium, and their order, may be quite different, or they may vanish.", "r²SCAN puts the filled 5f levels of neptunium too high and the empty ones too low, so the real gap may be much wider than r²SCAN's.", "With spin–orbit coupling a gap in r²SCAN is usually too narrow, so it needn't be nearer the real one than the gap without.", "r²SCAN can choose the wrong magnetic order, or give one to a crystal that really has none."], "caution": "The crystal's structure or ground state is in some doubt; see the notes after the results.", "structure": {"cell": {"a": 5.726, "b": 5.841, "c": 10.053, "beta": 124.45}, "sites": [["Ce", "4e", 0.2383, 0.0442, 0.7473], ["Np", "2a", 0, 0, 0], ["Zr", "2d", 0.5, 0, 0.5], ["N", "4e", 0.1274, 0.1978, 0.4345], ["N", "4e", 0.2342, 0.6881, 0.4376], ["N", "4e", 0.3732, 0.0462, 0.2493]], "relaxed_in": "r²SCAN", "starting_structure": "a calculated one from the Alexandria database"}, "values": {"mean_charges_e": {"Ce": 2.08, "Np": 2.35, "Zr": 2.39, "N": -1.48}, "mean_basin_volumes_Å3": {"Ce": 16.7, "Np": 14.2, "Zr": 10.7, "N": 13.4}}, "ground_state": {"method": "r²SCAN", "program": "our DFT code", "energy_above_hull_meV_per_atom": 27, "magnetic_order": "antiferromagnetic"}, "notes_on_the_results": {"notes": ["The remaining notes are on the crystal's structure and ground state.", "The ground state's band edges weren't searched for again with spin–orbit coupling, so its gap with that may be too wide."]}, "run_times": {"this_property": ["Our DFT code, r²SCAN single point with Bader charges (40 atoms, 80 k-points, spin-polarised): 3.9 min on 16 vCPUs (Intel Xeon)."]}}